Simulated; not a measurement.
{"formula": "La12Ni6Te", "space_group": "Im-3", "property": "orbital make-up of the electronic states", "method": {"name": "r²SCAN, with Löwdin's projections of the states", "program": "our DFT code", "known_error": "In our tests on 61 crystals, our DFT code and VASP agreed within 0.05 eV on a centre and 1 point on a share nine times in ten, but another choice of orbitals often changes a share by 10 to 60% of itself, and typically moves a centre by 0.1 eV, or by 0.3 for an early metal's d and 0.7 for a metal's p."}, "notes": ["Our DFT code projects the states on free atoms' orbitals, made orthogonal by Löwdin's method, and our own script averages over energy, so counts and shares are approximate.", "A shell's centre is the mean energy of the middle 80% of its filled states, over all its element's atoms, and its marks are the means around their 10% and 90% points. Its count includes its share of the bonds, so a formally empty shell has one too.", "Energies are from the Fermi level, and states are counted down to −12 eV, or −17 for La 5d, Te 5s and Te 5p. A shell may have gaps between its marks, so its centre is a mean and needn't be a level. Weight in a distant band can pull a mark far out, and the centre too.", "Densities of states are of both spins, and are converged to about 5%, except beside narrow peaks and in dips. Those at the Fermi level are averaged over about 0.1 eV, so beside a steep edge they take in its tail.", "The rest of the states lies in shells that aren't named, such as most elements' outer s, or in no orbital, as between the atoms. Most metals' empty p shells aren't projected on, so their neighbours' counts and shares take in part of that weight.", "The d shell of La is wide enough to take in part of the neighbours' states, so its weight in the filled states and at the Fermi level can be too high.", "The f shell of La is empty in the free atom, so its count is mixed in from other states, and its weight in the filled states and at the Fermi level depends much on the projection.", "These states are calculated without spin–orbit coupling, which would split Te 5p."], "caution": "The crystal's structure or ground state is in some doubt; see the notes after the results.", "values": {"filled_shells": {"La 5d": {"electrons_per_atom": 2.3, "centre_eV": -1.6, "lower_mark_eV": -3.4, "upper_mark_eV": -0.2}, "La 4f": {"electrons_per_atom": 0.2, "centre_eV": -1.49, "lower_mark_eV": -2.8, "upper_mark_eV": -0.2}, "Ni 3d": {"electrons_per_atom": 8.8, "centre_eV": -2.14, "lower_mark_eV": -2.7, "upper_mark_eV": -1.4}, "Te 5s": {"electrons_per_atom": 1.7, "centre_eV": -12.04, "lower_mark_eV": -12.1, "upper_mark_eV": -11.2}, "Te 5p": {"electrons_per_atom": 4.5, "centre_eV": -3.86, "lower_mark_eV": -4.3, "upper_mark_eV": -2.3}}, "states_at_the_fermi_level_per_eV_per_atom": 1.25, "mean_states_per_eV_per_atom_in_ranges_from_the_fermi_level": {"−1.5 to 0 eV": 0.89, "−0.3 to 0 eV": 0.94, "0 to 0.3 eV": 1.18, "0 to 1.5 eV": 1.28}, "shares_at_the_fermi_level_percent": {"La 5d": 68, "Ni 3d": 7, "La 4f": 7, "Te 5p": 1, "the rest": 16}, "states_at_the_fermi_level_per_eV_per_atom_of_its_element": {"La 5d": 1.35, "La 4f": 0.13, "Ni 3d": 0.29, "Te 5s": 0.077, "Te 5p": 0.26}}, "structure": {"cell": {"a": 10.282}, "sites": [["La", "24g", 0, 0.1839, 0.3154], ["Ni", "12e", 0.1241, 0, 0.5], ["Te", "2a", 0, 0, 0]], "relaxed_in": "r²SCAN", "starting_structure": "a calculated one from the Alexandria database"}, "ground_state": {"method": "r²SCAN", "program": "our DFT code", "energy_above_hull_meV_per_atom": 25, "magnetic_order": "none", "kind_of_order_is_decided_in_this_method": false}, "notes_on_the_results": {"notes": ["Within 1.5 eV of the Fermi level the density of states, per eV and atom and averaged over about 0.1 eV, is highest (1.67) at the upper end of that range. Within 1.5 eV of the Fermi level it is lowest (0.67) at −0.45 eV.", "The remaining notes are on the crystal's structure and ground state.", "The magnetic order is undecided, since the lowest states are too close to rank with confidence."]}, "run_times": {"this_property": ["Our DFT code, r²SCAN single point with density of states (19 atoms, 5×5×5 k-mesh, 9×9×9 k-mesh for the density of states): 36 s on 16 vCPUs (AMD EPYC)."]}}